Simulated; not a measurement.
{"series": "Capture at the levels of Br_O in bixbyite In₂O₃", "what_changes": "the charge", "about": "These values are gathered from the members' own records, and the series may have further members that aren't given here. A pair of members is compared in the methods that have both. The methods disagree on it if two put it in opposite orders, each by more than any stated margin, and it's otherwise too close to tell if one is within that margin. Signs are counted likewise. A percentage is null where the mean size is within the margin. Agreement between methods doesn't show that they're right.", "quantities": [{"quantity": "the level above the valence band, in eV", "methods_and_checks": ["DFT, in supercells of 120 to 224 sites, with the screened hybrid HSE06, r²SCAN with 1/ε∞ of exact exchange (DD-r²SCAN), the middle-range hybrid HISS and plain r²SCAN. Each has its own band edges and its own curves, along the line between the two charges' minima. A small v is a vacancy. HSE06's levels passed their lab check, missing 55 measured ones, mostly in Si, Ge and GaN, by 0.13 eV on average (10% of the gap), while HISS's and r²SCAN's failed it. HSE06's differences within a host missed by 0.14 eV, nearly their own mean size, its only three in oxides were about 0.4 eV too shallow, and no gate oxide or silicon nitride was checked."], "members": [{"member": "(+3/+2)", "note": "Its own record has further notes. It's outside the gap in r²SCAN.", "HSE06": 0.34, "DD-r²SCAN": 0.61, "HISS": 0.77, "r²SCAN": -0.56}, {"member": "(+2/+1)", "note": "Its own record has further notes. It's outside the gap in r²SCAN.", "HSE06": 0.37, "HISS": 0.79, "r²SCAN": -0.23}]}, {"quantity": "the mean of the two charges' relaxation energies, in eV", "methods_and_checks": ["DFT, in supercells of 120 to 224 sites, with the screened hybrid HSE06, r²SCAN with 1/ε∞ of exact exchange (DD-r²SCAN), the middle-range hybrid HISS and plain r²SCAN. Each has its own band edges and its own curves, along the line between the two charges' minima. A small v is a vacancy. These missed their lab check: 20 in HSE06, mostly in GaN, were too large by 0.17 eV on average (53% of their mean), as an offset and not a factor, though changes within a host were good to 28%."], "members": [{"member": "(+3/+2)", "note": "Its own record has further notes. HSE06's and r²SCAN's rest on an extended curve. In DD-r²SCAN the relaxation energy of Br_O(+3) is from a calculated point that the curves leave out, where the carrier has partly spread.", "HSE06": 1.88, "HISS": 2.25}, {"member": "(+2/+1)", "note": "Its own record has further notes. HSE06's, DD-r²SCAN's and r²SCAN's rest on an extended curve.", "HSE06": 1.11, "DD-r²SCAN": 1.22, "HISS": 1.31}]}, {"quantity": "the classical barrier to capturing an electron, in eV, where the level is in the gap and the curves give one under 2.5", "methods_and_checks": ["DFT, in supercells of 120 to 224 sites, with the screened hybrid HSE06, r²SCAN with 1/ε∞ of exact exchange (DD-r²SCAN), the middle-range hybrid HISS and plain r²SCAN. Each has its own band edges and its own curves, along the line between the two charges' minima. A small v is a vacancy. These missed their lab check: half of 16 in HSE06 were 0.12 to 2.3 eV where the measured activation energy is under 0.09, so a high one doesn't show that the real capture is slow."], "members": [{"member": "(+3/+2)", "note": "Its own record has further notes. HSE06's, DD-r²SCAN's and HISS's rest on an extended curve.", "HSE06": 0.01, "HISS": 0.05}, {"member": "(+2/+1)", "note": "Its own record has further notes."}]}, {"quantity": "the classical barrier to capturing a hole, in eV, where the level is in the gap and the curves give one under 2.5", "methods_and_checks": ["DFT, in supercells of 120 to 224 sites, with the screened hybrid HSE06, r²SCAN with 1/ε∞ of exact exchange (DD-r²SCAN), the middle-range hybrid HISS and plain r²SCAN. Each has its own band edges and its own curves, along the line between the two charges' minima. A small v is a vacancy. These missed their lab check: half of 16 in HSE06 were 0.12 to 2.3 eV where the measured activation energy is under 0.09, so a high one doesn't show that the real capture is slow."], "members": [{"member": "(+3/+2)", "note": "Its own record has further notes."}, {"member": "(+2/+1)", "note": "Its own record has further notes. DD-r²SCAN's rests on an extended curve.", "DD-r²SCAN": 0.02, "HISS": 0.05}]}]}